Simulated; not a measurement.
{"formula": "Tl5Te2Br", "space_group": "I4/mcm", "property": "lattice thermal conductivity", "of": {"temperature_K": 300}, "method": {"name": "harmonic phonons by finite displacements in r²SCAN+rVV10", "program": "Our DFT code for the forces and phonopy 4.13 for the interpolation, with our own scripts for the force constants and sums", "known_error": "In our tests of r²SCAN, 11 of 136 crystals with a measured structure had an imaginary mode, and in 7 crystals whose lowest mode was at 20i to 73i cm⁻¹, VASP's lay within 9 cm⁻¹ of it."}, "notes": ["Wavevectors q are in the reciprocal axes of the conventional cell.", "The vibrations are calculated without spin–orbit coupling, which can shift them with such heavy atoms.", "The remaining notes are on the crystal's structure and ground state.", "The ground state's two gaps alone don't show whether spin–orbit coupling has inverted the bands.", "With spin–orbit coupling a gap in r²SCAN+rVV10 is usually too narrow, unless the bands are inverted, so it needn't be nearer the real one than the gap without."], "caution": "Some of these results are doubtful; see the notes after them.", "structure": {"cell": {"a": 9.011, "c": 12.923}, "sites": [["Tl", "4c", 0, 0, 0], ["Tl", "16l", 0.1474, 0.6474, 0.1542], ["Te", "8h", 0.3437, 0.8437, 0], ["Br", "4a", 0, 0, 0.25]], "relaxed_in": "r²SCAN+rVV10", "starting_structure": "a calculated one from the Materials Project"}, "values": {"conductivity_W_per_m_K": null}, "ground_state": {"method": "r²SCAN+rVV10", "program": "our DFT code", "energy_above_hull_meV_per_atom": 0, "magnetic_order": "none"}, "notes_on_the_results": {"notes": ["No conductivity was calculated, since the Boltzmann equation needs every phonon to be real.", "With so small a gap the electrons are smeared by 0.15 eV, as a metal's are, which can put some of them across it.", "There are imaginary modes at 1 of the 4 wavevectors that were calculated. The lowest calculated mode is 8i cm⁻¹ at the zone-boundary point q = (0, 0, 1). It has 80% of its kinetic energy on Tl and 20% on Br. So the crystal would probably distort at 0 K, unless zero-point motion prevents it. Heat can make such a structure stable, which harmonic phonons can't show.", "The remaining notes are on the crystal's structure and ground state.", "In r²SCAN+rVV10, a gap as narrow as this crystal's is often half the real one, or less."]}, "run_times": {"this_property": ["Our DFT code, r²SCAN+rVV10 single point (16 atoms, 4×4×4 k-mesh): 27 s on 4 vCPUs (AMD EPYC).", "Our DFT code, r²SCAN+rVV10 single point, 49 runs: from 12 s (16 atoms, 6×6×6 k-mesh) to 2.7 min (32 atoms, 108 k-points) on 16 vCPUs, summing to 45 min.", "phonopy, phonon spectrum and thermal properties from given force constants (16 atoms): 2 s on 4 vCPUs (AMD EPYC).", "phonopy, phonon density of states from given force constants (16 atoms): 2 s on 4 vCPUs (AMD EPYC).", "Together these used 12 vCPU-hours."]}}